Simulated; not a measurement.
{"formula": "BaY2O4", "space_group": "Pnma", "property": "vacancy", "of": {"defect": "Ba vacancy", "charge": 0}, "method": {"name": "r²SCAN supercell, relaxed in a fixed cell", "program": "dft", "known_error": "In 25 pure metals the vacancy's energy was 0.3 eV from the measured one on average and up to 1.1 eV off, and five vacancies other than O's in compounds with a gap were 0.2 to 1.1 eV too low; no alloy or metallic compound was checked, and of magnetic compounds only two oxides, whose O vacancies were 0.3 and 0.9 eV too high."}, "notes": ["It is in a supercell of 84 atoms that repeats every 10.4 Å.", "In the compound the chemical potential of Ba is at most its element's, and wherever it is lower, the vacancy costs less by as much.", "Only the neutral defect was calculated, though in a crystal with a gap a charged one may cost less.", "The remaining notes are on the crystal's structure and ground state.", "The gap in r²SCAN is typically 20 to 30% too narrow, by our tests."], "caution": "Some of these results are doubtful; see the notes after them.", "values": {"formation_energy_with_its_atom_put_in_its_element_eV": 7.9, "the_same_with_no_atom_moved_eV": 9.4, "element_as": "bcc Ba (space group Im-3m)", "change_of_net_moment_muB": null}, "structure": {"cell": {"a": 10.412, "b": 3.455, "c": 12.127}, "sites": [["Ba", "4c", 0.2468, 0.25, 0.1491], ["Y", "4c", 0.0735, 0.25, 0.3889], ["Y", "4c", 0.078, 0.25, 0.8911], ["O", "4c", 0.0709, 0.25, 0.5742], ["O", "4c", 0.2906, 0.25, 0.8405], ["O", "4c", 0.384, 0.25, 0.5183], ["O", "4c", 0.4813, 0.25, 0.283]], "relaxed_in": "r²SCAN", "starting_structure": "a calculated one from the Materials Project"}, "ground_state": {"method": "r²SCAN", "program": "dft", "energy_above_hull_meV_per_atom": 0, "magnetic_order": "none"}, "notes_on_the_results": {"notes": ["Relaxing moves the nearest atoms: 8 O by 0.14 Å outwards on average.", "It has no moment. A state with 1.6 μB lies 0.03 eV lower in this cell. It was set aside, since it lies higher once each has its estimated correction for band filling. That estimate is rough for such a vacancy, so its moment is unsure. The crystal's gap in r²SCAN is 3.86 eV, and the vacancy leaves 2.0 holes in the valence band or near it. Electrons or holes crowd the band of so small a cell, and an estimate of that, 0.22 eV, has been taken off the energy. Even so, the vacancy's energy can lie 0.5 eV from a lone one's.", "Many real oxides, nitrides and halides trap a hole on one or two anions beside a cation's vacancy, and a functional without exact exchange tends to spread it. So such a vacancy's empty levels may lie much deeper in the gap, and nothing here shows that it is a shallow acceptor.", "A learned potential (PET-OMat) gave DFT its first guess, and found no other low minimum by pushing the atoms around this vacancy. Four further starting structures for DFT had a new bond between two of the vacancy's anions. Those gave no clearly lower form. Also relaxed: the same site from a starting structure with bonded anions, 0.29 eV higher (its largest move is O's 1.93 Å and its shortest new contact is O–O at 1.49 Å); the same site from a starting structure with bonded anions, 0.49 eV higher (its largest move is O's 1.76 Å and its shortest new contact is O–O at 1.50 Å); the same site from a starting structure with bonded anions, 0.66 eV higher (its largest move is O's 1.43 Å and its shortest new contact is O–O at 1.51 Å); the same site from a starting structure with bonded anions, 1.18 eV higher.", "The remaining notes are on the crystal's structure and ground state.", "Learned potentials relaxed some other structures of this formula and put them higher, and DFT didn't calculate them, so one may still be lower."]}, "run_times": {"this_property": ["The learned potential PET-OMat, relaxations of a supercell with a vacancy (83 atoms, 1 defect position): 38 s on 16 vCPUs (Intel Xeon).", "r²SCAN relaxation in a fixed cell, 7 runs (4 k-points): from 26 s (83 atoms, 4 steps) to 88 s (83 atoms, spin-polarised, 6 steps) on 16 vCPUs (AMD EPYC), summing to 5.6 min.", "r²SCAN single point, 14 runs: from 13 s (28 atoms, 81 k-points) to 1.9 min (83 atoms, 3×3×3 k-mesh) on 16 vCPUs (AMD EPYC), summing to 11 min.", "r²SCAN single point, 3 runs: from 12 s (28 atoms, 12 k-points) to 5.3 min (83 atoms, 4 k-points, spin-polarised) on 4 vCPUs, summing to 10 min.", "Together these used 5.2 vCPU-hours.", "Its runs, timed or not, include those on the perfect crystal, but not any shared ones behind its element's energy."]}}